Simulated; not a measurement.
{"formula": "V3O4F2", "space_group": "Pc", "property": "orbital make-up of the electronic states", "method": {"name": "r²SCAN+U (U = 1 eV on V), with Löwdin's projections of the states", "program": "our DFT code", "known_error": "In our tests on eleven compounds of Cr to Ni, VASP's U, which acts on other orbitals than our DFT code's, gave the d states 1 to 9 points more of the valence edge, in one made the lowest empty state another band's, and moved the d states' centre up by up to 0.4 eV and the anion's p down by up to 0.6 in the five where those were compared, while another choice of orbitals often changes a share by 10 to 60% of itself."}, "notes": ["Our DFT code projects the states on free atoms' orbitals, made orthogonal by Löwdin's method, and our own script averages over energy, so counts and shares are approximate.", "A shell's centre is the mean energy of the middle 80% of its filled states, over all its element's atoms, and its marks are the means around their 10% and 90% points. Its count includes its share of the bonds, so a formally empty shell has one too.", "What a shell has below the lowest energy that is counted, as in the 2s bands of N, O and F, is left out, so its count can be short.", "Energies are from the valence-band top, and states are counted down to −12 eV. A shell may have gaps between its marks, so its centre is a mean and needn't be a level. Weight in a distant band can pull a mark far out, and the centre too.", "The U lowers the filled states of the shell that it acts on and raises the empty ones, so these figures depend on its size.", "The shares of the highest filled and the lowest empty state are means over any states that are degenerate with them. Those within 0.3 eV can differ, since a flatter band nearby can outweigh that state.", "The rest of the states lies in shells that aren't named, such as most elements' outer s, or in no orbital, as between the atoms. Most metals' empty p shells aren't projected on, so their neighbours' counts and shares take in part of that weight.", "The remaining notes are on the crystal's structure and ground state.", "In our tests on oxides, the gap in r²SCAN with a U missed measured ones by 0.5 eV on average, and was about as often too wide as too narrow.", "r²SCAN+U can choose the wrong magnetic order, or give one to a crystal that really has none."], "caution": "The crystal's structure or ground state is in some doubt; see the notes after the results.", "structure": {"cell": {"a": 4.561, "b": 4.582, "c": 10.239, "beta": 116.73}, "sites": [["V", "2a", 0, 0.2237, 0], ["V", "2a", 0.2332, 0.2706, 0.3145], ["V", "2a", 0.6183, 0.2533, 0.6597], ["O", "2a", 0.2418, 0.0589, 0.4894], ["O", "2a", 0.2997, 0.448, 0.1511], ["O", "2a", 0.9097, 0.0648, 0.1555], ["O", "2a", 0.9726, 0.4316, 0.8285], ["F", "2a", 0.5792, 0.0426, 0.8296], ["F", "2a", 0.6408, 0.4563, 0.484]], "relaxed_in": "r²SCAN+U (U = 1 eV on V)", "starting_structure": "a calculated one from the Materials Project"}, "values": {"filled_shells": {"V 3d": {"electrons_per_atom": 3.0, "centre_eV": -2.93, "lower_mark_eV": -6.7, "upper_mark_eV": -0.3}, "O 2p": {"electrons_per_atom": 4.9, "centre_eV": -4.39, "lower_mark_eV": -6.3, "upper_mark_eV": -2.6}, "F 2p": {"electrons_per_atom": 5.6, "centre_eV": -6.47, "lower_mark_eV": -7.6, "upper_mark_eV": -4.5}}, "shares_within_0.3_eV_of_the_valence_band_top_percent": {"V 3d": 81, "O 2p": 16, "F 2p": 2, "the rest": 2}, "shares_within_0.3_eV_of_the_conduction_band_bottom_percent": {"V 3d": 88, "O 2p": 9, "F 2p": 1, "the rest": 2}, "shares_of_the_highest_filled_state_percent": {"V 3d": 77, "O 2p": 20, "F 2p": 2, "the rest": 2}, "shares_of_the_lowest_empty_state_percent": {"V 3d": 95, "O 2p": 4, "F 2p": 1, "the rest": 1}, "other_spins_edge_below_the_valence_band_top_eV": 2.17, "other_spins_edge_above_the_conduction_band_bottom_eV": 1.28, "top_and_bottom_have_opposite_spins": false}, "ground_state": {"method": "r²SCAN+U", "program": "our DFT code", "energy_above_hull_meV_per_atom": 7, "magnetic_order": "ferromagnetic"}, "notes_on_the_results": {"notes": ["The remaining notes are on the crystal's structure and ground state.", "The crystal's structure is within 0.1 Å of space group P2_1/c.", "Another structure of this formula, one from the Materials Project in space group Pmn2_1, lies 5 meV per atom below the crystal.", "The gap depends on the magnetic order: on the k-points of the final runs in r²SCAN+U, an order with opposed spins at +10.7 meV per V has a gap about 0.4 eV wider than the given order's.", "The electrons with a U may settle in several states, and this is the lowest that a search found in this cell."]}, "run_times": {"this_property": ["Our DFT code, r²SCAN+U single point with density of states (18 atoms, 196 k-points, 864-point k-mesh for the density of states, spin-polarised): 2.5 min on 16 vCPUs (AMD EPYC)."]}}